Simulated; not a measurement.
{"formula": "Mn2Ni5Si", "space_group": "Pbam", "property": "magnetic ground state among collinear orders", "method": {"name": "r²SCAN", "program": "dft", "known_error": "On metals of V to Ni other than oxides and halides in our tests, it told rightly whether a magnet has a net moment or is an antiferromagnet in 82 of 96, made strong magnets' net moments 14% too large on average, and gave moments to 13 of 22 that have no magnetic order. Its competing phases and elements may have used any of our builds. Put on one zero, their energies agreed within 0.13 meV per atom in nine of ten, but about one magnetic run in fifty ended in another state."}, "notes": ["The moments are spins alone, and a site's is that within a sphere whose radius is about 0.4 of its atom's shortest bond.", "A label such as Ni1 counts that element's sites, in the structure's order.", "The polarisation is averaged over about 0.1 eV.", "Moments that are too large can reverse the polarisation's sign, as they do in iron.", "In our tests r²SCAN made most magnetic metals' net moments too large, a few by over half. A weak moment can be several times too large, and even a large one may not be real."], "caution": "Some of these results are doubtful; see the notes after them.", "structure": {"cell": {"a": 4.965, "b": 9.817, "c": 3.709}, "sites": [["Mn", "4g", 0.196, 0.1365, 0], ["Ni", "2b", 0, 0, 0.5], ["Ni", "4g", 0.1985, 0.3894, 0], ["Ni", "4h", 0.056, 0.745, 0.5], ["Si", "2d", 0, 0.5, 0.5]], "relaxed_in": "r²SCAN", "starting_structure": "a calculated one from the Alexandria database"}, "values": {"magnetic_order": "ferromagnetic", "kind_of_order_is_decided_in_this_method": true, "net_moment_μB_per_formula_unit": 10.05, "magnetisation_T": 1.3, "site_moments_μB": {"Mn": 3.6, "Ni1": 0.6, "Ni2": 0.55, "Ni3": 0.66, "Si": -0.06}, "spin_polarisation_at_fermi_level_percent": 16, "list_of_orders": [{"order": "parallel spins", "energy_meV_per_magnetic_atom": 0}, {"order": "spins opposed in none of the Mn–Mn pairs at 3.31 Å, none at 3.34 Å and half at 3.71 Å", "energy_meV_per_magnetic_atom": 35}, {"order": "spins opposed in all of the Mn–Mn pairs at 3.31 Å, none at 3.34 Å and none at 3.71 Å", "energy_meV_per_magnetic_atom": 41}, {"order": "spins opposed in none of the Mn–Mn pairs at 3.31 Å, half at 3.34 Å and none at 3.71 Å", "energy_meV_per_magnetic_atom": 48}]}, "ground_state": {"method": "r²SCAN", "program": "dft", "energy_above_hull_meV_per_atom": 24}, "notes_on_the_results": {"notes": ["By their coarse meshes of k-points, the list's energies can be several meV off.", "This is the lowest state found from 14 collinear starts. The list's distances and energies, per Mn or Ni atom, are from rougher runs with fewer k-points, on the structure relaxed from parallel spins. With the two compared states relaxed and with the full k-points, the best other state of short period (spins opposed in all of the pairs at 3.31 Å, none at 3.34 Å and none at 3.71 Å) lies 39 meV per Mn or Ni atom higher. An order that turns over less often, as with two layers up and two down, or unevenly, as with one spin in four, lies closer to parallel spins, at +35 meV per Mn or Ni atom in the rougher runs, but isn't counted as the best other state. The list leaves out further states, from +55 up."]}}